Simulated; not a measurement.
{"material": "amorphous As₄₅Ge₁₅Se₄₀", "family": "infrared chalcogenide glasses", "design": {"base": "As", "second": "Ge", "second_percent": 15, "third": "Se", "third_percent": 40, "fourth": null, "fourth_percent": 0}, "nominal_atomic_percent": {"As": 45.0, "Ge": 15.0, "Se": 40.0}, "method": "A learned potential (a NEP) cooled 6 melts of about 100 atoms (starting temperature 1200 K) at 0.7 K/ps, under 0.3 GPa, and another, PET-MAD, annealed them. r²SCAN+rVV10 then relaxed each glass's atoms and volume at 0 K. The melts were cooled under a load, which was chosen to bring six trial glasses near their measured densities. So fast a quench leaves more disorder than a real glass has, and the composition may really crystallise or unmix. VASP then calculated the cells in r²SCAN+rVV10 at one k-point, without spin. A cell counts as relaxed if no force is over 0.15 eV/Å. A learned potential proposes how the ions follow a strain or a field, and directions in which it slides are pinned. That can leave one cell's modulus a fifth too high. The moduli are Voigt's averages, an upper bound. Neighbours are counted within 0.4 Å of the sum of their covalent radii but not across four-membered rings, and their means are over the atoms. The mean bond length averages each kind of bond's median. The formation energy is from the elements' crystals and molecules, whose runs had their own cutoff and k-meshes, with no correction. The electrons' responses are plain r²SCAN's. The spectrum is of independent electrons on a finer mesh, with the empty bands raised by HSE06's shift. Tauc's line is fitted where α is 100,000 to 400,000 per cm. The index is at 1550 nm, from that spectrum alone. The index leaves out the defects' absorption, below the Tauc gap or under 0.25 eV in r²SCAN. A nearly gapless cell's index can be a fifth from the others'.", "check_against_measurements": {"summary": "Against measurements on chalcogenide films and glasses, this method's mean error, and its root-mean-square error in a change, were: density 3% low and 4% (32 cases, and 1 with no value); Young's modulus 14% low and 20% (32 cases); index 7% high and 11% (18 cases); dielectric constant κ 4% high and 24% (8 cases, and 2 with no value); Tauc gap 22% low and 29% (27 cases). Over amorphous materials of all sorts, they were 1% high and 2% for 50 bond lengths, and 1% high and 13% for 53 coordination numbers. Between like materials the Tauc gap did no better than predicting no change. There were too few cases to judge dielectric constant κ. No formation energy or thermal conductivity was compared.", "properties": {"density": {"bar": "met", "least_change_taken_as_resolved": "10%"}, "Young's modulus": {"bar": "missed, with an error in a change of 20%, against a bar of 13% and 44% for predicting no change", "least_change_taken_as_resolved": "22%"}, "refractive index": {"bar": "missed, with an error in a change of 11%, against a bar of 3.5% and 22% for predicting no change", "least_change_taken_as_resolved": "13%"}, "mean bond length": {"bar": "missed, with an error in a change of 2.7% among films, against a bar of 2% and 22% for predicting no change", "least_change_taken_as_resolved": "4%"}, "mean coordination number": {"bar": "missed, with an error in a change of 13% (15% among films), against a bar of 10% and 69% for predicting no change", "least_change_taken_as_resolved": "17%"}}, "failed": {"Tauc gap, between like materials": "an error in a change of 29%, against a bar of 9% and 24% for predicting no change"}}, "remarks": ["Tauc's line is fitted to the cells' mean r²SCAN spectrum of independent electrons, raised by that much, where α is 100,000 to 400,000 cm⁻¹."], "density_g_per_cm3": {"mean": 4.464, "standard_error": 0.032, "cells": 6}, "youngs_modulus_gpa": {"mean": 21.493, "standard_error": 0.975, "cells": 6}, "refractive_index": {"mean": 3.067, "standard_error": 0.036, "cells": 4}, "static_dielectric_constant": {"mean": 11.36, "standard_error": 0.411, "cells": 4}, "tauc_gap_ev": {"mean": 1.271, "standard_error": 0.055, "cells": 4}, "mean_coordination": {"mean": 2.757, "standard_error": 0.007, "cells": 6}, "mean_bond_length_angstrom": {"mean": 2.44, "standard_error": 0.001, "cells": 6}, "formation_energy_ev_per_atom": {"mean": -0.041, "standard_error": 0.002, "cells": 6}, "reuss_lower_bound_on_youngs_modulus_gpa": 18.195, "neighbours": {"As": {"As": {"number": 1.815, "median_distance_angstrom": 2.494}, "Ge": {"number": 0.374, "median_distance_angstrom": 2.483}, "Se": {"number": 0.837, "median_distance_angstrom": 2.417}}, "Ge": {"As": {"number": 1.122, "median_distance_angstrom": 2.483}, "Ge": {"number": 0.022, "median_distance_angstrom": 2.55}, "Se": {"number": 2.811, "median_distance_angstrom": 2.389}}, "Se": {"As": {"number": 0.942, "median_distance_angstrom": 2.417}, "Ge": {"number": 1.054, "median_distance_angstrom": 2.389}}}, "spectrum": {"note": "Near and below the gap it includes the defect states that so fast a quench leaves.", "photon_energy_ev": [0.3, 0.8, 1.3, 1.8, 2.3, 2.8, 3.3, 3.8, 4.3], "epsilon_2": [0.0, 0.0, 0.39, 2.586, 5.267, 7.621, 9.106, 10.056, 10.729]}, "notes_on_the_results": {"remarks": ["HSE06's highest filled and lowest empty levels at Γ, which may be a defect's, lie 0.96, 1.08, 1.49, 1.22 eV apart in the cells. It puts the six levels on each side of the gap 0.44 eV further apart, on average, than r²SCAN does.", "The cells' own indices are 3.137, 3.070, 2.964, 3.094, and those cells' mean density is 4.496 g/cm³."]}, "run_times": ["melt and quench on a learned NEP in LAMMPS, and an anneal on PET-MAD-S 1.6, 6 runs (98 to 102 atoms): 1,048 to 1,536 s each on 4 vCPUs (AMD EPYC).", "r²SCAN+rVV10 relaxation in VASP, 6 runs (98 to 102 atoms): 406 to 5,325 s each on 16 vCPUs (AMD EPYC, Intel Xeon).", "r²SCAN response to a field in VASP, 4 runs (98 to 102 atoms): 1,101 to 2,363 s each on 16 vCPUs (AMD EPYC, Intel Xeon).", "r²SCAN+rVV10 force constants in VASP, 4 runs (98 to 102 atoms): 453 to 877 s each on 16 vCPUs (AMD EPYC).", "r²SCAN+rVV10 elastic constants in VASP, 6 runs (98 to 102 atoms): 845 to 1,215 s each on 16 vCPUs (AMD EPYC, Intel Xeon).", "HSE06 levels in VASP, 4 runs (98 to 102 atoms): 141 to 277 s each on 16 vCPUs (AMD EPYC, Intel Xeon).", "r²SCAN optical spectrum in VASP, 4 runs (98 to 102 atoms): 342 to 620 s each on 16 vCPUs (AMD EPYC, Intel Xeon)."]}